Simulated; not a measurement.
{"formula": "Ni15CuGe4", "space_group": "P4/mmm", "property": "orbital make-up of the electronic states", "method": {"name": "r²SCAN, with Löwdin's projections of the states", "program": "our DFT code", "known_error": "In our tests on 61 crystals, our DFT code and VASP agreed within 0.05 eV on a centre and 1 point on a share nine times in ten, but another choice of orbitals often changes a share by 10 to 60% of itself, and typically moves a centre by 0.1 eV, or by 0.3 for an early metal's d and 0.7 for a metal's p."}, "notes": ["Our DFT code projects the states on free atoms' orbitals, made orthogonal by Löwdin's method, and our own script averages over energy, so counts and shares are approximate.", "A shell's centre is the mean energy of the middle 80% of its filled states, over all its element's atoms, and its marks are the means around their 10% and 90% points. Its count includes its share of the bonds, so a formally empty shell has one too.", "Energies are from the Fermi level, and states are counted down to −12 eV, or −17 for Ge 4s and Ge 4p. A shell may have gaps between its marks, so its centre is a mean and needn't be a level. Weight in a distant band can pull a mark far out, and the centre too.", "Densities of states are of both spins, and are converged to about 5%, except beside narrow peaks and in dips. Those at the Fermi level are averaged over about 0.1 eV, so beside a steep edge they take in its tail.", "The rest of the states lies in shells that aren't named, such as most elements' outer s, or in no orbital, as between the atoms. Most metals' empty p shells aren't projected on, so their neighbours' counts and shares take in part of that weight.", "The remaining notes are on the crystal's structure and ground state.", "r²SCAN can give a metal moments that are too large, or that the real one lacks, and can choose the wrong order."], "caution": "The crystal's structure or ground state is in some doubt; see the notes after the results.", "structure": {"cell": {"a": 3.531, "c": 17.61}, "sites": [["Ni", "1a", 0, 0, 0], ["Ni", "2e", 0, 0.5, 0.5], ["Ni", "2g", 0, 0, 0.2001], ["Ni", "2g", 0, 0, 0.3998], ["Ni", "4i", 0, 0.5, 0.0987], ["Ni", "4i", 0, 0.5, 0.299], ["Cu", "1c", 0.5, 0.5, 0], ["Ge", "2h", 0.5, 0.5, 0.1967], ["Ge", "2h", 0.5, 0.5, 0.3993]], "relaxed_in": "r²SCAN", "starting_structure": "a calculated one from the Alexandria database"}, "values": {"filled_shells": {"Ni 3d": {"electrons_per_atom": 8.9, "centre_eV": -2.03, "lower_mark_eV": -4.0, "upper_mark_eV": -0.7}, "Cu 3d": {"electrons_per_atom": 9.7, "centre_eV": -2.93, "lower_mark_eV": -4.3, "upper_mark_eV": -1.1}, "Ge 4s": {"electrons_per_atom": 1.5, "centre_eV": -9.85, "lower_mark_eV": -11.8, "upper_mark_eV": -3.4}, "Ge 4p": {"electrons_per_atom": 3.1, "centre_eV": -4.98, "lower_mark_eV": -7.4, "upper_mark_eV": -2.3}}, "states_at_the_fermi_level_per_eV_per_atom": 0.7, "mean_states_per_eV_per_atom_in_ranges_from_the_fermi_level": {"−1.5 to 0 eV": 1.98, "−0.3 to 0 eV": 0.8, "0 to 0.3 eV": 0.55, "0 to 1.5 eV": 0.46}, "shares_at_the_fermi_level_percent": {"Ni 3d": 86, "Ge 4p": 3, "Cu 3d": 3, "Ge 4s": 2, "the rest": 6}, "states_at_the_fermi_level_per_eV_per_atom_of_its_element": {"Ni 3d": 0.81, "Cu 3d": 0.4, "Ge 4s": 0.053, "Ge 4p": 0.12}}, "ground_state": {"method": "r²SCAN", "program": "our DFT code", "energy_above_hull_meV_per_atom": 22, "magnetic_order": "ferromagnetic", "kind_of_order_is_decided_in_this_method": false}, "notes_on_the_results": {"notes": ["Within 1.5 eV of the Fermi level the density of states, per eV and atom and averaged over about 0.1 eV, is highest (3.02) at −1.20 eV. It stays above half of that from −1.68 to −0.58 eV, which reaches beyond those 1.5 eV. Within 1.5 eV of the Fermi level it is lowest (0.33) at the upper end of that range.", "The remaining notes are on the crystal's structure and ground state.", "The magnetic order is undecided, since the lowest states are too close to rank with confidence."]}, "run_times": {"this_property": ["Our DFT code, r²SCAN single point with density of states (20 atoms, 300 k-points, 1,444-point k-mesh for the density of states, spin-polarised): 3.6 min on 16 vCPUs (Intel Xeon)."]}}